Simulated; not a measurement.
{"series": "The step along [0001] on Co(10-10)", "what_changes": "the terraces' width", "about": "These values are gathered from the members' own records, and the series may have further members that aren't given here. A pair of members is compared in the methods that have both. The methods disagree on it if two put it in opposite orders, each by more than any stated margin, and it's otherwise too close to tell if one is within that margin. Signs are counted likewise. A percentage is null where the mean size is within the margin. Agreement between methods doesn't show that they're right.", "quantities": [{"quantity": "the step's energy, in meV/Å, with its lowest ending", "methods_and_checks": ["Single points in VASP on PBEsol's structures, each stretched to the method's own bulk lattice, at 0 K and with no reconstruction. The slabs are about 18 Å thick, with 0.3 eV of smearing. The method missed our check against 13 measured step energies: r²SCAN+rVV10 was within 20% on Cu, Ag, Pt and Pb, but far off on TiN(111) and Nb(110). Its dipoles were 28% and 76% under two measured ones. For cobalt, r²SCAN+rVV10 may be unreliable. Unlike PBEsol, RPBE and the LDA, it puts the fcc crystal below the hcp one in our runs, and its energies of steps on fcc Co(100) are 53 to 71% above PBEsol's."], "members": [{"member": "3.7 Å, on (2-1-10)", "r²SCAN+rVV10": 124.5, "PBEsol": 162.5, "RPBE": 121.4, "LDA": 182.0}, {"member": "6.1 Å, on (3-1-20)", "r²SCAN+rVV10": 119.7, "PBEsol": 161.8, "RPBE": 119.7, "LDA": 180.7}, {"member": "8.6 Å, on (4-1-30)", "r²SCAN+rVV10": 123.3, "PBEsol": 161.6, "RPBE": 121.2, "LDA": 180.8}, {"member": "13.5 Å, on (6-1-50)", "r²SCAN+rVV10": 123.8, "PBEsol": 159.1, "RPBE": 119.4, "LDA": 178.8}], "agreement": {"margin": 3.0, "all methods": {"on_each_member's_sign": {"agree": 4, "disagree": 0}, "on_each_pair's_order": {"agree": 0, "disagree": 0, "too_close_to_tell": 6}}, "PBEsol against r²SCAN+rVV10": {"on_each_member's_sign": {"agree": 4, "disagree": 0}, "on_each_pair's_order": {"agree": 0, "disagree": 0, "too_close_to_tell": 6}, "mean_difference": 38.4, "mean_absolute_difference_as_percent_of_the_mean_size": 31.3, "mean_absolute_difference_in_changes_between_members_as_percent_of_their_mean_size": null}, "RPBE against r²SCAN+rVV10": {"on_each_member's_sign": {"agree": 4, "disagree": 0}, "on_each_pair's_order": {"agree": 0, "disagree": 0, "too_close_to_tell": 6}, "mean_difference": -2.4, "mean_absolute_difference_as_percent_of_the_mean_size": 2.0, "mean_absolute_difference_in_changes_between_members_as_percent_of_their_mean_size": null}, "LDA against r²SCAN+rVV10": {"on_each_member's_sign": {"agree": 4, "disagree": 0}, "on_each_pair's_order": {"agree": 0, "disagree": 0, "too_close_to_tell": 6}, "mean_difference": 57.8, "mean_absolute_difference_as_percent_of_the_mean_size": 47.0, "mean_absolute_difference_in_changes_between_members_as_percent_of_their_mean_size": null}}}, {"quantity": "the step's dipole, in debye for each period, with its lowest ending", "methods_and_checks": ["Single points in VASP on PBEsol's structures, each stretched to the method's own bulk lattice, at 0 K and with no reconstruction. The slabs are about 18 Å thick, with 0.3 eV of smearing. The method missed our check against 13 measured step energies: r²SCAN+rVV10 was within 20% on Cu, Ag, Pt and Pb, but far off on TiN(111) and Nb(110). Its dipoles were 28% and 76% under two measured ones. For cobalt, r²SCAN+rVV10 may be unreliable. Unlike PBEsol, RPBE and the LDA, it puts the fcc crystal below the hcp one in our runs, and its energies of steps on fcc Co(100) are 53 to 71% above PBEsol's."], "members": [{"member": "3.7 Å, on (2-1-10)", "r²SCAN+rVV10": 0.103, "PBEsol": 0.153, "RPBE": 0.14}, {"member": "6.1 Å, on (3-1-20)", "r²SCAN+rVV10": 0.146, "PBEsol": 0.179, "RPBE": 0.164, "LDA": 0.183}, {"member": "8.6 Å, on (4-1-30)", "r²SCAN+rVV10": 0.149, "PBEsol": 0.196, "RPBE": 0.171, "LDA": 0.185}, {"member": "13.5 Å, on (6-1-50)", "PBEsol": 0.19, "RPBE": 0.173, "LDA": 0.183}], "agreement": {"margin": 0.02, "all methods": {"on_each_member's_sign": {"agree": 4, "disagree": 0}, "on_each_pair's_order": {"agree": 3, "disagree": 0, "too_close_to_tell": 3}}, "RPBE against PBEsol": {"on_each_member's_sign": {"agree": 4, "disagree": 0}, "on_each_pair's_order": {"agree": 3, "disagree": 0, "too_close_to_tell": 3}, "mean_difference": -0.0175, "mean_absolute_difference_as_percent_of_the_mean_size": 9.7, "mean_absolute_difference_in_changes_between_members_as_percent_of_their_mean_size": 27.1}, "r²SCAN+rVV10 against PBEsol": {"on_each_member's_sign": {"agree": 3, "disagree": 0}, "on_each_pair's_order": {"agree": 2, "disagree": 0, "too_close_to_tell": 1}, "mean_difference": -0.0433, "mean_absolute_difference_as_percent_of_the_mean_size": 24.6, "mean_absolute_difference_in_changes_between_members_as_percent_of_their_mean_size": 39.5}, "LDA against PBEsol": {"on_each_member's_sign": {"agree": 3, "disagree": 0}, "on_each_pair's_order": {"agree": 0, "disagree": 0, "too_close_to_tell": 3}, "mean_difference": -0.00467, "mean_absolute_difference_as_percent_of_the_mean_size": 3.9, "mean_absolute_difference_in_changes_between_members_as_percent_of_their_mean_size": null}}}]}